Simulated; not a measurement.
{"material": "amorphous SiO₂/largely crystalline HfO₂ with an oxide layer of 75% Gd and 25% Th", "family": "dipole layers between amorphous silica and largely crystalline hafnia", "design": {"dopant": "Gd", "codopant": "Th", "share": 25}, "added_cations_1e14_per_cm2": {"Gd": 5.44, "Th": 1.81}, "method": "Learned potentials made this structure. NEP89 quenched the two films, and PET-MAD relaxed them, and then, with every mass set to 25 u, melted the middle of the stack at 5000 K, held it at 3200 K for 4.5 ps, cooled it to 1400 K in 9 ps and then to 100 K, and relaxed it. r²SCAN in VASP at 420 eV (PAW, Γ point, dipole correction) then relaxed it for up to 12 steps, towards 0.12 eV/Å. Atoms tagged 0 stayed where the potentials put them, and those tagged 2 moved as one body. A threshold shift is the vacuum step of a blank, which is the same stack with a layer of HfO₂, less this stack's. The learned potential is poor for open 4f shells, so it melted Y in place of Gd, and only the DFT relaxation tells the two apart. There Gd is trivalent, with its 4f electrons held in the core, so their levels are left out of the gap. Our DFT code has no PAW file of Eu, Gd or Yb with 4f in the core, so VASP calculated these cells. The undoped ones are our DFT code's.", "check_against_measurements": "This method missed its check: for six elements, differences between mean shifts were 0.32 V off, where 0.25 was allowed and predicting no change gives 0.44. That supports a large change's direction, and not its size. The other quantities are unchecked. Measured with Gd alone, in other stacks: about −0.35 V from a cap of unknown dose, though +0.11 V without the gate's silicon overlayer (Caraveo-Frescas et al., Applied Physics Letters, 2012). No measured shift was compared for Th.", "limits": "There is no silicon channel, gate metal or fixed charge, and the layer was put at the interface by hand. The potentials have no explicit long-range electrostatics. PET-MAD's energies favour large dipoles more than r²SCAN's do, so it probably exaggerates differences between layers. The slab's free faces can set its gap. The melt's height is fixed by an assumed volume for each oxide, which the added thickness mostly repeats.", "note": "This is one small glass. Its step scatters from glass to glass by 0.6 to 1.2 V, depending on the layer, so only the mean of many is a prediction. A state's shares are of its weight inside VASP's PAW spheres, and another division would give other shares.", "zero_of_the_shifts": "The blank only adds HfO₂ to HfO₂, which should shift nothing, yet its vacuum step lies 0.26 ± 0.05 V from that of the stack with no layer, for an unknown cause. So the zero of these shifts is unsure by about that much, and those from the blank were mostly more negative than the measured ones.", "threshold_shift_of_all_cells_V": {"mean": -0.355, "standard_error": 0.073, "cells": 128, "mean_from_the_stack_with_no_layer": -0.09}, "r2SCAN": {"vacuum_step_hafnia_less_silica_eV": -1.589, "slab_gap_eV": 4.292, "highest_filled_state_shares": {"O": 0.91, "Si": 0.0, "Hf": 0.05, "Gd": 0.03, "Th": 0.0}, "lowest_empty_state_shares": {"O": 0.15, "Si": 0.0, "Hf": 0.83, "Gd": 0.0, "Th": 0.02}, "threshold_shift_V": -0.317, "largest_force_left_eV_per_angstrom": 0.09, "dopants": {"Gd": {"effective_coordination_number": 5.74, "oxygen_bond_angstrom": 2.32, "share_of_its_oxygens_on_Si": 0.55, "share_of_its_oxygens_on_Hf": 0.48}, "Th": {"effective_coordination_number": 6.62, "oxygen_bond_angstrom": 2.354, "share_of_its_oxygens_on_Si": 0.14, "share_of_its_oxygens_on_Hf": 0.86}}, "Si_O_Si_bridges": 41, "oxygens_on_one_Si": 14, "O_O_bonds": 0}, "structure_from_the_learned_potentials": {"cell_angstrom": [10.5, 10.5, 29.0], "elements": "O O O O O Si O Si O O O O Si O Si O Si O Si O O O O Si O Si Si Si O Si O O O Si O Si Si O Si Si O O Si O O Si O Si O O O O O O O Si Si O O O O Si O O O O O O Si O O Si O Hf O O O O Hf Hf O O Hf O O Hf O O Hf O Hf O O O O O Hf O Hf O O O O O O O Hf O O O Hf Hf Hf O O Hf O Hf Hf O O O Hf Hf Hf O O O O O O Hf Hf Hf O O Hf O O O O O O Hf O O Gd O O Gd O Gd O Gd Th O O Th O O O Gd O O Gd", "tags": "000101110101011001100000000101101110000000101101110011000101111110111101122221211211221121212222121122221221211221121212221111222112111211111212111111111111111111111", "positions_angstrom": [[1.98, 3.914, 7.89], [7.871, 2.614, 8.008], [5.545, 5.747, 6.512], [5.322, 8.063, 10.318], [4.013, 0.08, 5.932], [2.373, 1.372, 12.311], [3.265, 4.287, 10.452], [2.212, 5.405, 10.916], [9.98, 6.447, 5.13], [8.676, 3.204, 15.113], [4.756, 4.007, 8.28], [8.849, 0.631, 13.576], [0.583, 4.335, 8.62], [7.186, 9.814, 9.414], [3.252, 9.316, 13.38], [0.914, 9.46, 8.87], [7.845, 2.907, 6.393], [1.097, 1.231, 13.286], [2.161, 10.407, 9.503], [8.814, 4.104, 5.872], [8.344, 1.584, 5.558], [6.611, 7.559, 8.189], [1.002, 4.284, 5.476], [5.262, 9.753, 6.548], [1.362, 9.98, 6.356], [8.335, 0.04, 6.08], [10.143, 5.045, 5.971], [0.751, 5.17, 13.744], [5.351, 8.254, 5.925], [7.244, 4.601, 11.308], [3.644, 6.999, 18.209], [2.798, 0.661, 8.184], [7.85, 5.614, 14.591], [7.355, 0.056, 13.445], [9.182, 9.515, 11.104], [9.176, 7.733, 5.769], [5.084, 4.227, 6.71], [10.095, 8.07, 7.066], [2.203, 3.553, 6.302], [0.196, 9.522, 7.421], [6.27, 3.27, 6.142], [4.989, 9.603, 8.135], [8.023, 10.456, 10.614], [9.394, 0.018, 7.335], [8.53, 1.464, 10.253], [4.532, 3.525, 9.801], [2.123, 1.965, 5.997], [3.849, 8.112, 10.958], [7.086, 9.089, 14.087], [5.803, 3.984, 10.802], [6.756, 10.362, 6.419], [8.835, 9.25, 5.151], [1.831, 8.805, 12.902], [6.896, 0.19, 11.83], [10.26, 2.956, 8.792], [2.582, 0.539, 6.584], [6.294, 7.138, 6.642], [3.134, 9.365, 10.255], [7.734, 7.048, 5.961], [4.27, 8.238, 12.584], [8.329, 4.109, 10.192], [8.446, 4.282, 13.901], [1.775, 5.383, 12.484], [2.945, 6.824, 10.673], [1.774, 0.927, 10.784], [10.331, 5.324, 7.573], [4.525, 1.974, 10.178], [0.9, 5.148, 9.987], [8.74, 2.773, 9.345], [7.139, 6.094, 11.786], [3.7, 4.014, 5.894], [6.027, 8.773, 9.061], [8.827, 7.678, 16.451], [1.769, 7.202, 22.342], [5.267, 0.519, 23.87], [0.019, 0.832, 22.043], [5.266, 3.326, 23.808], [1.79, 7.216, 20.18], [8.77, 1.952, 22.337], [7.085, 8.089, 19.68], [10.451, 9.634, 14.93], [1.767, 0.519, 23.865], [3.6, 3.153, 19.628], [4.839, 4.884, 13.856], [5.27, 8.579, 23.816], [5.27, 7.203, 22.346], [6.421, 4.468, 16.687], [3.364, 9.83, 18.137], [3.52, 9.868, 23.441], [5.207, 7.747, 20.25], [0.021, 9.87, 23.439], [8.936, 7.476, 20.172], [3.518, 0.834, 22.05], [8.769, 5.767, 23.867], [5.264, 5.766, 23.869], [7.023, 8.611, 21.864], [3.638, 0.403, 16.412], [0.019, 6.086, 22.047], [8.624, 0.863, 18.477], [8.315, 4.652, 19.081], [1.767, 5.766, 23.863], [3.518, 6.086, 22.047], [1.765, 3.326, 23.802], [7.018, 6.087, 22.054], [1.58, 0.676, 16.534], [3.512, 3.356, 21.852], [0.016, 4.615, 23.432], [6.31, 1.181, 13.995], [0.018, 8.606, 21.861], [0.064, 5.173, 17.542], [1.973, 5.869, 17.736], [3.515, 4.616, 23.433], [5.268, 1.952, 22.34], [2.142, 4.601, 19.215], [10.367, 2.056, 18.061], [7.02, 9.869, 23.445], [5.259, 2.166, 20.29], [1.768, 1.951, 22.334], [0.228, 8.441, 19.691], [1.772, 8.577, 23.811], [8.768, 3.328, 23.806], [0.014, 3.357, 21.849], [3.408, 3.844, 14.614], [5.142, 5.921, 17.231], [1.58, 0.745, 18.6], [10.187, 10.056, 18.661], [7.017, 3.36, 21.854], [7.019, 0.837, 22.056], [8.77, 8.578, 23.819], [0.991, 7.767, 17.722], [1.393, 4.0, 14.659], [7.017, 4.617, 23.438], [6.803, 3.459, 19.702], [3.379, 8.461, 19.622], [8.676, 2.126, 20.196], [8.774, 0.52, 23.867], [0.133, 8.009, 15.889], [1.76, 9.765, 20.039], [7.055, 2.19, 18.209], [7.384, 9.706, 18.68], [5.619, 7.21, 15.778], [3.528, 8.61, 21.86], [9.842, 4.646, 13.152], [8.77, 7.205, 22.347], [3.597, 0.282, 12.642], [5.121, 4.49, 19.075], [8.382, 5.549, 16.932], [0.592, 6.504, 14.677], [3.325, 5.084, 16.423], [10.283, 1.361, 15.32], [3.282, 1.928, 18.121], [6.929, 8.946, 16.353], [7.472, 3.649, 12.692], [0.006, 9.876, 12.699], [10.395, 3.783, 19.495], [5.632, 0.203, 16.571], [3.227, 2.713, 12.721], [6.557, 2.246, 16.021], [3.499, 9.508, 14.948], [8.416, 0.695, 16.474], [4.168, 2.25, 15.49], [6.102, 6.721, 13.633], [1.72, 2.14, 20.172], [6.788, 6.944, 18.086], [5.382, 2.059, 12.161]]}, "structure_after_r2SCAN": {"cell_angstrom": [10.5, 10.5, 29.0], "elements": "O O O O O Si O Si O O O O Si O Si O Si O Si O O O O Si O Si Si Si O Si O O O Si O Si Si O Si Si O O Si O O Si O Si O O O O O O O Si Si O O O O Si O O O O O O Si O O Si O Hf O O O O Hf Hf O O Hf O O Hf O O Hf O Hf O O O O O Hf O Hf O O O O O O O Hf O O O Hf Hf Hf O O Hf O Hf Hf O O O Hf Hf Hf O O O O O O Hf Hf Hf O O Hf O O O O O O Hf O O Gd O O Gd O Gd O Gd Th O O Th O O O Gd O O Gd", "tags": "000101110101011001100000000101101110000000101101110011000101111110111101122221211211221121212222121122221221211221121212221111222112111211111212111111111111111111111", "positions_angstrom": [[1.98, 3.914, 7.89], [7.871, 2.614, 8.008], [5.545, 5.747, 6.512], [5.355, 8.068, 10.314], [4.013, 0.08, 5.932], [2.316, 1.226, 12.312], [3.268, 4.198, 10.469], [2.232, 5.336, 10.915], [9.98, 6.447, 5.13], [8.634, 3.058, 15.081], [4.756, 4.007, 8.28], [8.806, 0.442, 13.524], [0.583, 4.335, 8.62], [7.194, 9.842, 9.316], [3.251, 9.168, 13.372], [0.914, 9.46, 8.87], [7.845, 2.907, 6.393], [1.048, 1.023, 13.28], [2.175, 10.371, 9.489], [8.814, 4.104, 5.872], [8.344, 1.584, 5.558], [6.611, 7.559, 8.189], [1.002, 4.284, 5.476], [5.262, 9.753, 6.548], [1.362, 9.98, 6.356], [8.335, 0.04, 6.08], [10.143, 5.045, 5.971], [0.734, 4.996, 13.71], [5.351, 8.254, 5.925], [7.235, 4.498, 11.276], [3.58, 6.707, 18.15], [2.798, 0.661, 8.184], [7.804, 5.46, 14.54], [7.317, -0.138, 13.361], [9.154, 9.404, 10.993], [9.176, 7.733, 5.769], [5.084, 4.227, 6.71], [10.095, 8.07, 7.066], [2.203, 3.553, 6.302], [0.196, 9.522, 7.421], [6.27, 3.27, 6.142], [4.989, 9.603, 8.135], [8.032, 10.408, 10.55], [9.394, 0.018, 7.335], [8.562, 1.416, 10.234], [4.523, 3.454, 9.771], [2.123, 1.965, 5.997], [3.867, 8.053, 10.921], [7.057, 8.88, 13.982], [5.81, 3.886, 10.754], [6.756, 10.362, 6.419], [8.835, 9.25, 5.151], [1.841, 8.604, 12.922], [6.885, 0.083, 11.754], [10.26, 2.956, 8.792], [2.582, 0.539, 6.584], [6.294, 7.138, 6.642], [3.121, 9.29, 10.223], [7.734, 7.048, 5.961], [4.282, 8.138, 12.546], [8.349, 4.053, 10.189], [8.421, 4.132, 13.86], [1.772, 5.289, 12.479], [2.996, 6.736, 10.652], [1.765, 0.856, 10.772], [10.331, 5.324, 7.573], [4.508, 1.898, 10.131], [0.912, 5.131, 9.99], [8.753, 2.73, 9.336], [7.137, 5.99, 11.745], [3.7, 4.014, 5.894], [6.038, 8.78, 9.049], [8.802, 7.47, 16.428], [1.69, 6.85, 22.23], [5.187, 0.167, 23.758], [-0.061, 0.48, 21.932], [5.186, 2.974, 23.696], [1.704, 6.886, 20.083], [8.69, 1.6, 22.225], [7.012, 7.808, 19.606], [10.364, 9.408, 14.885], [1.687, 0.167, 23.753], [3.535, 2.847, 19.545], [4.824, 4.602, 13.784], [5.191, 8.227, 23.704], [5.19, 6.851, 22.235], [6.345, 4.229, 16.628], [3.339, 9.568, 18.119], [3.44, 9.515, 23.33], [5.138, 7.426, 20.157], [-0.059, 9.517, 23.328], [8.853, 7.171, 20.073], [3.439, 0.481, 21.938], [8.69, 5.414, 23.755], [5.184, 5.413, 23.758], [6.943, 8.259, 21.753], [3.614, 0.201, 16.412], [-0.061, 5.733, 21.936], [8.558, 0.56, 18.385], [8.248, 4.336, 19.049], [1.688, 5.413, 23.751], [3.439, 5.734, 21.935], [1.686, 2.974, 23.691], [6.938, 5.735, 21.943], [1.539, 0.318, 16.494], [3.432, 3.003, 21.741], [-0.064, 4.263, 23.32], [6.251, 0.95, 13.948], [-0.061, 8.254, 21.75], [0.015, 4.895, 17.54], [1.92, 5.594, 17.694], [3.435, 4.264, 23.322], [5.188, 1.599, 22.229], [2.086, 4.277, 19.128], [10.305, 1.744, 17.952], [6.94, 9.517, 23.334], [5.184, 1.84, 20.19], [1.688, 1.599, 22.222], [0.15, 8.124, 19.596], [1.692, 8.225, 23.699], [8.688, 2.975, 23.694], [-0.066, 3.005, 21.737], [3.372, 3.638, 14.596], [5.084, 5.675, 17.16], [1.509, 0.408, 18.536], [10.113, 9.756, 18.599], [6.937, 3.008, 21.743], [6.939, 0.484, 21.944], [8.691, 8.226, 23.707], [0.95, 7.497, 17.677], [1.36, 3.796, 14.598], [6.937, 4.264, 23.327], [6.726, 3.147, 19.617], [3.308, 8.155, 19.543], [8.622, 1.784, 20.107], [8.694, 0.168, 23.755], [0.096, 7.813, 15.861], [1.675, 9.425, 19.954], [7.021, 1.912, 18.126], [7.325, 9.429, 18.623], [5.524, 6.973, 15.731], [3.448, 8.257, 21.748], [9.818, 4.498, 13.108], [8.69, 6.853, 22.236], [3.543, 0.144, 12.636], [5.051, 4.164, 19.009], [8.34, 5.318, 16.878], [0.56, 6.296, 14.692], [3.271, 4.838, 16.367], [10.251, 1.153, 15.298], [3.195, 1.649, 18.033], [6.87, 8.719, 16.281], [7.445, 3.519, 12.649], [-0.029, 9.638, 12.647], [10.34, 3.462, 19.411], [5.586, 0.008, 16.562], [3.151, 2.57, 12.714], [6.523, 2.017, 15.947], [3.549, 9.33, 14.928], [8.338, 0.432, 16.395], [4.124, 2.036, 15.453], [6.019, 6.56, 13.561], [1.656, 1.805, 20.085], [6.719, 6.681, 18.012], [5.338, 1.994, 12.158]]}, "run_times": ["melt and quench of 2 cells with the learned potential PET-MAD, 64 runs (165 atoms): 2,091 to 6,829 s each on 4 vCPUs (AMD EPYC, Intel Xeon).", "r²SCAN relaxation in VASP, 128 runs (165 atoms): 1,042 to 4,880 s each on 16 vCPUs (AMD EPYC, Intel Xeon).", "HSE06 single point in VASP, 4 runs (165 atoms): 1,781 to 2,546 s each on 16 vCPUs (AMD EPYC)."]}